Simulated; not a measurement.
{"formula": "Sr2TeO5", "space_group": "Cmcm", "property": "relaxed structure and formation energy", "method": {"name": "r²SCAN", "program": "dft", "known_error": "On oxides and halides in our tests, it missed measured formation enthalpies by 0.07 eV per atom and volumes by 1% on average. Its competing phases and elements may have used any of our builds. Put on one zero, their energies agreed within 0.13 meV per atom in nine of ten, but about one magnetic run in fifty ended in another state."}, "notes": ["A learned potential took the relaxation's first steps, and DFT finished it. No distortion of lower symmetry was looked for, except any that an order of spins or orbitals brings, so the crystal may be unstable against one.", "The values with spin–orbit coupling rest on a further run, with no atom moved. All the others leave it out.", "The hull is built from a list of measured and predicted phases of these elements, in the same method. Most of those were relaxed by a learned potential and then loosely by DFT, which in a few left the potential's cell as it was.", "A label such as O1 counts that element's sites, in the structure's order.", "The formation energy is relative to fcc Sr (ferromagnetic in r²SCAN, unlike the real metal; the moments lower that metal by about 8 meV per Sr atom), trigonal Te and O₂ molecules.", "Our list of phases has no other structure of this formula, so none was compared.", "The gap in r²SCAN is typically 20 to 30% too narrow, by our tests."], "structure": {"cell": {"a": 4.074, "b": 12.224, "c": 10.902}, "sites": [["Sr", "8f", 0, 0.1398, 0.0753], ["Te", "4c", 0, 0.841, 0.25], ["O", "4c", 0, 0.3123, 0.25], ["O", "8f", 0, 0.0513, 0.627], ["O", "8f", 0, 0.2674, 0.6211]], "relaxed_in": "r²SCAN", "before_relaxation": {"source": "a calculated one from the Alexandria database", "space_group": "Cmcm", "cell": {"a": 4.144, "b": 12.287, "c": 11.029}, "sites": [["Sr", "8f", 0, 0.14, 0.0753], ["Te", "4c", 0, 0.84, 0.25], ["O", "4c", 0, 0.3078, 0.25], ["O", "8f", 0, 0.0515, 0.6266], ["O", "8f", 0, 0.2692, 0.6205]]}}, "values": {"formation_energy_eV_per_atom": -2.215, "energy_above_hull_meV_per_atom": 120, "cohesive_energy_eV_per_atom": 4.72, "band_gap_eV": 2.84, "gap_is_direct": false, "least_direct_gap_eV": 2.93, "density_g_per_cm3": 4.68, "volume_Å3_per_atom": 16.97, "magnetic_order": "none", "formation_energy_with_spin_orbit_eV_per_atom": -2.206, "band_gap_with_spin_orbit_eV": 2.84, "least_direct_gap_with_spin_orbit_eV": 2.94, "dimensions_of_bonding": 3, "is_polar": false, "nearest_neighbours_Å": {"Te–O": 1.88, "Sr–O": 2.38}, "neighbours": {"Sr": "6 O at 2.38 to 2.84 Å", "Te": "6 O (2 at 1.88, 2 at 1.93 and 2 at 2.07 Å) [TeO₆ octahedron, angles 83 to 97°]", "O1": "2 Te at 2.07 Å (160° apart) and 2 Sr at 2.84 Å", "O2": "1 Te at 1.88 Å and 2 Sr at 2.40 and 2.46 Å", "O3": "1 Te at 1.93 Å and 3 Sr (2 at 2.38 and 1 at 2.65 Å)"}, "shortest_distances_of_other_pairs_Å": {"Sr–Sr": 3.76}, "lowest_mixture_of_other_formulas": [{"formula": "Sr3TeO6", "space_group": "P-1", "share_of_atoms": 0.625, "formation_energy_eV_per_atom": -2.558, "structure_is_from": "the Materials Project"}, {"formula": "SrTeO4", "space_group": "Pbcn", "share_of_atoms": 0.375, "formation_energy_eV_per_atom": -1.962, "structure_is_from": "the Materials Project"}], "energy_above_that_mixture_meV_per_atom": 120}, "notes_on_the_results": {"notes": ["Through its 6 O, Sr shares edges with 3 Sr and 3 Te, and corners with 3 Sr (Sr–O–Sr 84 to 117°) and 1 Te. Through its 6 O, Te shares edges with 6 Sr, and corners with 2 Sr and 2 Te (Te–O–Te 160°).", "No moments survive from a start with parallel spins.", "The band gap is indirect, from a point near k = (0.5, 0, 0) to Γ. The least direct gap lies at Γ. Here k is in the reciprocal axes of the conventional cell."]}, "run_times": {"relaxation_and_ground_state": ["The learned potential PET-MAD, first guess at the structure, which DFT may not use (16 atoms): 14 s on 4 vCPUs (AMD EPYC).", "r²SCAN single point, 3 runs (16 atoms): from 10 s (24 k-points) to 18 s (162 k-points) on 4 vCPUs (AMD EPYC), summing to 45 s.", "r²SCAN relaxation (16 atoms, 48 k-points, 5 steps): 18 s on 4 vCPUs (AMD EPYC).", "r²SCAN single point with band energies (16 atoms, 48 k-points, bands at 51 k-points): 7 s on 16 vCPUs (AMD EPYC).", "r²SCAN single point with band energies (16 atoms, 48 k-points, bands at 14 k-points): 14 s on 4 vCPUs (AMD EPYC).", "r²SCAN+SOC single point with band energies (16 atoms, 24 k-points, bands at 9 k-points): 9 s on 16 vCPUs (AMD EPYC).", "Together these used 10 vCPU-minutes."]}}